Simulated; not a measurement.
{"formula": "KSrBiHfO6", "space_group": "F-43m", "property": "band gap", "method": {"name": "HSE06, without phonons or spin–orbit coupling, but for the values that name the coupling", "program": "dft", "known_error": "In our tests on 150 semiconductors to which it gave 1 to 4 eV, HSE06 missed the measured gap by 0.3 eV on average, and was up to about 1 eV too narrow in ionic ones."}, "notes": ["The change that spin–orbit coupling makes to the gap is from HSE06 made self-consistent with it."], "structure": {"cell": {"a": 8.269}, "sites": [["K", "4a", 0, 0, 0], ["Sr", "4b", 0.5, 0.5, 0.5], ["Bi", "4c", 0.25, 0.25, 0.25], ["Hf", "4d", 0.75, 0.75, 0.75], ["O", "24g", 0.5011, 0.25, 0.25]], "relaxed_in": "r²SCAN", "starting_structure": "a calculated one from the Materials Project"}, "values": {"band_gap_eV": 3.24, "gap_type": "indirect", "valence_top_at": "Γ", "conduction_bottom_at": "X", "least_direct_gap_eV": 3.28, "least_direct_gap_at": "X", "band_gap_with_spin_orbit_eV": 3.28, "least_direct_gap_with_spin_orbit_eV": 3.33}, "ground_state": {"method": "r²SCAN", "program": "dft", "energy_above_hull_meV_per_atom": 22, "band_gap_eV": 2.15, "band_gap_with_spin_orbit_eV": 2.19, "magnetic_order": "none"}, "run_times": {"this_property": ["HSE06 single point (10 atoms, 4×4×4 k-mesh): 11 s on 16 vCPUs (AMD EPYC).", "HSE06 single point with band energies (10 atoms, 3×3×3 k-mesh, bands at 1 k-point): 6 s on 16 vCPUs (AMD EPYC).", "HSE06+SOC single point with band energies (10 atoms, 3×3×3 k-mesh, bands at 1 k-point): 45 s on 16 vCPUs (Intel Xeon).", "Together these used 17 vCPU-minutes."]}}